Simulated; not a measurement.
{"formula": "CaV2O6", "space_group": "C2/m", "property": "phonon spectrum", "method": {"name": "harmonic phonons by finite displacements in r²SCAN", "program": "The DFT code for the forces and phonopy 4.13 for the interpolation, with our own scripts for the force constants and sums", "known_error": "In our tests of r²SCAN on insulators without moments, the highest optical frequency at Γ, without any longitudinal shift, was typically 1.3% from the measured one (91 crystals) and the entropy at 298 K 1.2% (62), with nine in ten within about 6 and 4%, but one soft polar mode was 30% too low."}, "notes": ["The force constants are from frozen waves at 6 distinct wavevectors, on a superlattice that is at least 7 Å across.", "The LO–TO splitting is from Born charges and ε∞ found by perturbation theory with r²SCAN.", "The optical frequencies at Γ are without the shift of the longitudinal modes.", "The sums over the modes are given whether or not the crystal survives to each temperature, and leave out anharmonicity and thermal expansion.", "An instability between the calculated wavevectors could be missed, as could a weak one to a uniform strain.", "The Debye temperature is that of a Debye spectrum with the same mean frequency, and can lie far from the usual one, which rests on the sound waves.", "The dispersion's lines are in the reciprocal axes of the conventional cell, and run from Γ up to the wave that doubles the primitive cell. A point with * is interpolated, which is least sure for the lowest branches, and can make a real mode imaginary. At ζ = 0 the longitudinal modes have their shift for that direction. On a superlattice under 10 Å across, a low mode with * can be off by half or more, as one was in our test of HfVGe. Here the interpolation may well make the lowest modes too soft.", "Wavevectors q are in the reciprocal axes of the conventional cell.", "The remaining notes are on the crystal's structure and ground state.", "A crystal with this formula and space group has been made, but this one began from another, predicted structure, and needn't have the same arrangement of atoms.", "In our tests on thirteen oxides of pentavalent V, the gap in r²SCAN was from 13% narrower than the measured one to 30% wider, and more often wider."], "caution": "Some of these results are doubtful; see the notes after them.", "structure": {"cell": {"a": 10.111, "b": 3.636, "c": 7.131, "beta": 103.51}, "sites": [["Ca", "2a", 0, 0, 0], ["V", "4i", 0.2362, 0, 0.6712], ["O", "4i", 0.0901, 0, 0.7282], ["O", "4i", 0.246, 0, 0.3964], ["O", "4i", 0.36, 0, 0.874]], "relaxed_in": "r²SCAN", "starting_structure": "a calculated one from the Alexandria database"}, "values": {"has_imaginary_modes": false, "highest_frequency_cm-1": 1050, "optical_frequencies_at_gamma_cm-1": [113, 124, 157, 158, 162, 202, 246, 246, 251, 253, 318, 339, 340, 361, 392, 438, 487, 554, 604, 729, 840, 894, 960, 1001], "highest_longitudinal_frequency_at_gamma_cm-1": 1049, "frequencies_at_zone_boundary_cm-1": {"q = (1, 0, 1/2)": [45, 45, 74, 94, 136, 153, 156, 161, 200, 241, 245, 246, 265, 319, 336, 339, 353, 398, 424, 488, 554, 624, 729, 848, 944, 982, 1044], "q = (0, 0, 1/2)": [47, 74, 81, 105, 131, 144, 169, 172, 183, 213, 242, 249, 307, 323, 343, 354, 367, 390, 425, 487, 554, 640, 729, 897, 907, 992, 1000], "q = (1/2, 1/2, 0)": [48, 106, 107, 126, 134, 169, 207, 213, 249, 266, 279, 298, 309, 358, 362, 397, 397, 407, 410, 499, 506, 746, 754, 869, 876, 966, 980], "q = (1/2, 1/2, 1/2)": [64, 93, 108, 133, 152, 162, 200, 208, 269, 271, 275, 277, 312, 363, 370, 390, 390, 405, 406, 500, 501, 746, 758, 861, 883, 968, 977], "q = (1, 0, 0)": [70, 78, 78, 105, 126, 139, 165, 176, 181, 241, 244, 248, 266, 320, 337, 349, 355, 408, 447, 487, 553, 597, 729, 865, 896, 1016, 1036]}, "dispersion_cm-1": {"(ζ, 0, 0)": {"ζ = 0": [0, 0, 0, 113, 125, 157, 158, 162, 246, 246, 250, 253, 261, 318, 339, 340, 372, 392, 438, 487, 553, 605, 729, 880, 894, 1001, 1042], "ζ = 1/2*": [12, 47, 51, 115, 136, 144, 148, 165, 228, 243, 245, 247, 271, 325, 327, 351, 362, 399, 443, 487, 553, 601, 729, 871, 896, 1008, 1040], "ζ = 1": [70, 78, 78, 105, 126, 139, 165, 176, 181, 241, 244, 248, 266, 320, 337, 349, 355, 408, 447, 487, 553, 597, 729, 865, 896, 1016, 1036]}, "(0, ζ, 0)": {"ζ = 0": [0, 0, 0, 113, 124, 157, 160, 162, 202, 246, 251, 253, 262, 318, 339, 361, 392, 401, 438, 553, 604, 729, 774, 840, 894, 960, 1001], "ζ = 1/2*": [42, 107, 109, 130, 137, 158, 199, 224, 251, 272, 274, 295, 310, 355, 364, 395, 397, 402, 416, 492, 512, 742, 759, 863, 880, 966, 980], "ζ = 1": [70, 78, 78, 105, 126, 139, 165, 176, 181, 241, 244, 248, 266, 320, 337, 349, 355, 408, 447, 487, 553, 597, 729, 865, 896, 1016, 1036]}, "(0, 0, ζ)": {"ζ = 0": [0, 0, 0, 113, 132, 157, 158, 162, 210, 246, 246, 253, 298, 318, 339, 340, 363, 392, 438, 487, 553, 639, 729, 894, 910, 990, 1001], "ζ = 1/4*": [32, 52, 57, 108, 134, 146, 159, 167, 204, 231, 243, 249, 304, 328, 331, 350, 365, 391, 432, 487, 554, 639, 729, 895, 909, 991, 1001], "ζ = 1/2": [47, 74, 81, 105, 131, 144, 169, 172, 183, 213, 242, 249, 307, 323, 343, 354, 367, 390, 425, 487, 554, 640, 729, 897, 907, 992, 1000]}}, "density_of_states": {"bin_width_cm-1": 100, "percent_of_modes": [8, 19, 18, 21, 7, 5, 2, 5, 6, 7, 2]}, "mean_frequency_cm-1": 401, "mean_frequency_by_element_cm-1": {"Ca": 205, "V": 387, "O": 438}, "debye_temperature_of_the_mean_frequency_K": 769, "widest_gap_cm-1": 59, "branch_groups": [{"branches": 19, "range_cm-1": [0, 447], "kinetic_energy_percent": {"O": 61, "V": 24, "Ca": 16}}, {"branches": 4, "range_cm-1": [482, 781], "kinetic_energy_percent": {"O": 85, "V": 14}}, {"branches": 4, "range_cm-1": [840, 1050], "kinetic_energy_percent": {"O": 76, "V": 23}}], "zero_point_energy_meV_per_atom": 74.5, "vibrational_free_energy_meV_per_atom": {"50 K": 74, "100 K": 73, "200 K": 63, "298 K": 46, "600 K": -39, "1000 K": -206}, "vibrational_entropy_J_per_K_mol_atoms": {"50 K": 1.5, "100 K": 5.2, "200 K": 13.0, "298 K": 19.5, "600 K": 33.9, "1000 K": 45.8}, "isochoric_heat_capacity_J_per_K_mol_atoms": {"50 K": 3.1, "100 K": 7.9, "200 K": 14.6, "298 K": 18.1, "600 K": 22.5, "1000 K": 24.0}, "isochoric_specific_heat_at_298_K_J_per_g_K": 0.686, "mean_on_site_force_constant_N_per_m": {"Ca": 121, "V": 687, "O": 258}, "rms_displacement_along_one_axis_at_298_K_Å": null, "rms_displacement_along_one_axis_at_0_K_Å": null, "rms_displacement_by_axis_at_298_K_Å": null}, "measured": ["Measured: heat capacity 166.8 J/(mol K) (single crystal, 298 K).", "Measured: highest zone-centre phonon 958 cm⁻¹ (powder, Raman spectroscopy).", "Measured: standard entropy 179.1 J/(mol K) (single crystal, 298 K)."], "ground_state": {"method": "r²SCAN", "program": "dft", "energy_above_hull_meV_per_atom": 0, "magnetic_order": "none"}, "notes_on_the_results": {"notes": ["No mode is imaginary at the wavevectors that were calculated. Between them the interpolation dips to 26i cm⁻¹ in a few modes, which is probably its own error. Calculated directly at q = (1/3, 0, 1/6), where it gave 23i, the lowest mode is 31 cm⁻¹.", "The zone's boundary is listed only where a wave doubles the cell. The softest mode there has 43% of its kinetic energy on V, 41% on O and 16% on Ca. O moves furthest.", "The displacements are unsettled and may be far off, and the sums at 50 to 200 K are less sure than the rest, since they rest on the longest waves, which the interpolation makes too soft.", "The remaining notes are on the crystal's structure and ground state.", "Only estimates put some other structures of this formula higher, so one may still be lower. They rest partly on stored DFT results in the DFT code's r²SCAN and the DFT code's r²SCAN+rVV10, shifted by a fit to the scale of the DFT code's r²SCAN, and partly on a structure that a learned potential relaxed, and DFT didn't."]}, "run_times": {"this_property": ["r²SCAN single point, 82 runs: from 11 s (9 atoms, 128 k-points) to 33 s (18 atoms, 64 k-points) on 4 vCPUs (AMD EPYC), summing to 33 min.", "r²SCAN single point, 9 runs (54 atoms, 20 k-points): 22 to 32 s each on 16 vCPUs (AMD EPYC), summing to 4.0 min.", "r²SCAN DFPT permittivity and Born charges with their ground state (9 atoms, 100 k-points, further k-points of its own for the field's response): 11 s on 16 vCPUs (AMD EPYC).", "phonopy, phonon spectrum and thermal properties from given force constants (9 atoms): 3 s on 4 vCPUs (Intel Xeon).", "phonopy, phonon density of states from given force constants (9 atoms): 2 s on 4 vCPUs (Intel Xeon).", "phonopy, phonon dispersion from given force constants (9 atoms): 1 s on 4 vCPUs (Intel Xeon).", "Together these used 3.3 vCPU-hours."]}}